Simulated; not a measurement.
{"formula": "Ba3La2UAs6", "space_group": "C2/m", "property": "refractive index and optical absorption", "method": {"name": "r²SCAN+rVV10 by independent particles, moved to HSE06's gap, without excitons, local fields, phonons or spin–orbit coupling", "program": "dft", "known_error": "In our tests on 54 crystals with direct gaps over 1.2 eV, it missed the refractive index measured below the gap by 3% on average, while Abbe numbers were about a quarter too high, and absorption near the edge was often only half the measured."}, "notes": ["The onsets share the error of HSE06's gap. In our three tests on gaps that end in an empty f level, HSE06 without spin–orbit coupling lay 0 to 1.1 eV above the measured optical gap.", "Coordinates of k are in the reciprocal axes of the conventional cell."], "caution": "The crystal's structure or ground state is in some doubt; see the notes after the results.", "values": {"refractive_index_at_long_wavelengths": 3.4, "electronic_permittivity": 11.6, "refractive_index_at_589_nm": 3.46, "refractive_index_at_589_nm_by_polarisation": {"at 9° from a": 3.3, "along b": 3.74, "nearly perpendicular to the ab plane": 3.38}, "birefringence_at_long_wavelengths": 0.17, "birefringence_at_589_nm": 0.444, "abbe_number": null, "onset_of_direct_absorption_at_1_per_μm_eV": 1.15, "onset_above_band_gap_eV": 0.12, "onset_of_direct_absorption_at_10_per_μm_eV": 1.46, "direct_absorption_at_589_nm_per_μm": 42, "efficiency_of_an_ideal_solar_cell_0.5_μm_thick_by_direct_absorption_percent": 28.2}, "structure": {"cell": {"a": 7.632, "b": 13.202, "c": 7.884, "beta": 108.84}, "sites": [["Ba", "2a", 0, 0, 0], ["Ba", "4g", 0, 0.3286, 0], ["La", "4h", 0, 0.1659, 0.5], ["U", "2d", 0, 0.5, 0.5], ["As", "4i", 0.2658, 0, 0.7109], ["As", "8j", 0.2226, 0.3469, 0.7092]], "relaxed_in": "r²SCAN+rVV10", "starting_structure": "a calculated one from the Alexandria database"}, "ground_state": {"method": "r²SCAN+rVV10", "program": "dft", "energy_above_hull_meV_per_atom": 41, "magnetic_order": "none"}, "notes_on_the_results": {"notes": ["Every transition is moved up by 0.45 eV, which makes the least direct gap 1.10 eV, as in HSE06. The band gap in HSE06 is 1.03 eV, and without phonons nothing is absorbed between the two.", "The transition across r²SCAN+rVV10's least direct gap, at a point near k = (0.15, 1, 0.37), is weak: its Kane energy 2|p|²/m is 0.04 eV, as a mean over polarisations. The first transition at that point whose mean Kane energy is 1 eV or more lies 1.44 eV higher.", "The polarisations' onsets lie close together: their spread, from where one reaches 1 per μm to where all do, is 0.07 eV.", "Up to 8 eV, the mean ε₂, smoothed by 0.1 eV, has peaks of 13 at 2.1 eV and 8.8 at 5.9 eV.", "Light of 589 nm lies above the direct gap, so the index there is the real part of a complex one, which we haven't tested and which can change fast with the wavelength. The mean index doesn't rise from 656 nm to 486, where it is 3.71 and 2.75, so it has no Abbe number.", "Sunlight (AM1.5G) offers 46.7 mA/cm² above the band gap of 1.03 eV, of which a film 500 nm thick on a mirror, with no reflection at its front, absorbs 41.6 by direct transitions. With only the radiative loss of a perfect absorber with that gap, a film's efficiency would be 28.2%.", "With an empty 5f shell, the real absorption can begin far under HSE06's gap. UO₃'s begins about 1 eV under it (Wei et al., Chem. Sci. 16, 6744, 2025), and uranyl salts absorb from 2.5 eV (Skrodzki et al., Sci. Rep. 8, 11629, 2018), though our HSE06 gives UO₂F₂ a gap of 5.0 eV. If p, d or f levels of uranium form a band edge, spin–orbit coupling mixes them, which can brighten a weak or forbidden transition, though not one that parity forbids. r²SCAN+rVV10 misplaces the f levels of La and uranium, so the transitions from or to them are unreliable.", "Spin–orbit coupling, which is left out, narrows the band gap by 0.05 eV, but hardly changes the least direct one.", "The remaining notes are on the crystal's structure and ground state.", "At its size, the gap in r²SCAN+rVV10 is typically 20 to 40% too narrow, by our tests, and can be under half the real one."]}, "run_times": {"this_property": ["HSE06 single point with band energies (12 atoms, 36 k-points, bands at 5 k-points): 3.6 min on 16 vCPUs (AMD EPYC).", "r²SCAN+rVV10 single point with independent-particle optics (12 atoms, 100 k-points, 195 bands, k·p interpolation between the k-points): 98 s on 16 vCPUs (Intel Xeon).", "r²SCAN+rVV10 single point with independent-particle optics (12 atoms, 100 k-points, 1 k-point for the optics, 71 empty bands): 65 s on 16 vCPUs (Intel Xeon).", "Together these used 1.7 vCPU-hours."]}}